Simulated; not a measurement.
{"formula": "La6Mg23C", "space_group": "Fm-3m", "property": "phonon-limited electrical resistivity", "method": {"name": "Harmonic phonons and their coupling to the electrons by linear response in r²SCAN, without spin–orbit coupling, and then the Boltzmann equation, whose result our own script scales to the converged plasma energy", "program": "dft", "known_error": "In our tests it gave 0.35 to 1.6 times the measured resistivities of 37 compounds, and typically 0.85 times."}, "notes": ["The mesh of phonons stands for a supercell 15 Å wide. The electrons' smearing of 0.4 eV, with which the phonons were calculated, can hide a weak charge-density wave. For the sums over the Fermi surface, the phonons and their coupling were interpolated onto a much denser mesh.", "The wire is a square one along an edge of the cubic cell, whose walls scatter every electron diffusely. Wires in other directions may differ: in our two tests on cubic metals, they gave up to 7% more in NiAl, and about twice as much in ReO₃.", "In our tests on 20 superconductors, λ in r²SCAN was typically 1.5 times the value inferred from experiment."], "caution": "Some of these results are doubtful; see the notes after them.", "values": {"resistivity_300K_microohm_cm": 170, "resistivity_rise_300K_percent_per_K": 0.36, "resistivity_77K_microohm_cm": 28, "resistivity_of_8nm_wire_along_best_of_three_axes_300K_microohm_cm": 220, "current_weighted_mean_free_path_300K_nm": 3.3, "drude_lifetime_300K_fs": 9.3, "electronic_thermal_conductivity_by_wiedemann_franz_300K_W_per_m_K": 4.4, "plasma_energy_eV": 1.8, "root_mean_square_fermi_speed_1e6_m_per_s": 0.18, "states_of_both_spins_at_fermi_level_per_eV_per_atom": 0.91, "electron_phonon_coupling_lambda": 0.56, "transport_electron_phonon_coupling": 0.55, "phonon_energy_below_which_half_of_the_transport_coupling_lies_meV": 13, "phonon_energy_below_which_half_of_the_resistivity_at_77K_lies_meV": 11}, "structure": {"cell": {"a": 14.542}, "sites": [["La", "24e", 0.3156, 0, 0], ["Mg", "4a", 0, 0, 0], ["Mg", "24d", 0, 0.25, 0.25], ["Mg", "32f", 0.1207, 0.1207, 0.1207], ["Mg", "32f", 0.3269, 0.3269, 0.3269], ["C", "4b", 0.5, 0.5, 0.5]], "relaxed_in": "r²SCAN", "starting_structure": "a measured one from the Crystallography Open Database"}, "ground_state": {"method": "r²SCAN", "program": "dft", "energy_above_hull_meV_per_atom": 0, "magnetic_order": "none"}, "notes_on_the_results": {"notes": ["The density of states is averaged over much less than 0.1 eV, and a mean over that range differs from it.", "In μΩ cm, the resistivity is 1207 times the transport coupling, λ_tr, over the square of the plasma energy in eV, times 0.96 for how fully 300 K excites the phonons, and times 0.83 for the rest: the current favours the states that scatter least, and the bands change within kT of the Fermi level. The rise with temperature and the value at 77 K are by Ziman's formula, which at 77 K lay 10 to 80% above the full Boltzmann equation in our tests.", "The mean free path isn't scaled to the converged plasma energy, and its convergence with the mesh for the Fermi surface wasn't checked. With an eighth of the points on the mesh for the Fermi surface, the resistivity comes out 7% lower, and the wire's differs by 9%. That is usually mostly the coarser mesh's own error, and no error bar. The density of states on the mesh for the Fermi surface is 7% below the converged one, so λ is probably about as much too low. The figure that is given for the states at the Fermi level is the converged one, and not the mesh's. There were 2 runs, in which the phonons' mesh, the k-points and the Fermi surface's mesh stood for supercells of the following widths. At 15, 29 and 87 Å, the Fermi surface wasn't well resolved, and λ was 0.58. The run at 15, 29 and 116 Å gave this result. The phonons' own mesh wasn't refined. At q = (0.5, 0.5, 0.5) in the reciprocal axes of the cell that is given, where a distortion would double the primitive cell, the phonons are merely interpolated, so an instability there could be missed.", "The Fermi level lies on a narrow peak, where the density of states is 59% above its mean over about 0.2 eV either way. The smeared phonons don't feel that peak, and scattering would wash it out, so λ may be too high."]}, "run_times": {"this_property": ["r²SCAN single point (30 atoms, 16 k-points): 13 s on 4 vCPUs (AMD EPYC).", "r²SCAN single point (30 atoms, 5×5×5 k-mesh): 9 s on 16 vCPUs (AMD EPYC).", "r²SCAN relaxation (30 atoms, 4×4×4 k-mesh, 2 steps): 10 s on 16 vCPUs (AMD EPYC).", "r²SCAN DFPT electron–phonon coupling with its ground state, Boltzmann resistivity and Eliashberg equations, 2 runs (30 atoms, 32 k-points, 4-point q-mesh): 14 h (2,048-point fine k- and q-mesh) and 15 h (864-point fine k- and q-mesh) on 60 vCPUs (Intel Xeon).", "Together these used 1758 vCPU-hours."]}}